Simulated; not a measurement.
{"formula": "HfCuSn", "space_group": "P6_3mc", "property": "phonon spectrum", "method": {"name": "harmonic phonons by finite displacements in r²SCAN", "program": "The DFT code for the forces and phonopy 4.13 for the interpolation, with our own scripts for the force constants and sums", "known_error": "In our tests on crystals that r²SCAN makes metals without moments, the entropy at 298 K was typically 2% from the measured one and at worst 13% too low (13 crystals), the highest optical frequency at Γ, without any longitudinal shift, typically 4% and at worst 14% (14), and the zone's boundary wasn't tested."}, "notes": ["The force constants are from frozen waves at 8 distinct wavevectors, on a superlattice that is at least 12 Å across.", "The electrons are smeared by 0.15 eV, which weakens any anomaly that comes from the Fermi surface.", "The sums over the modes are given whether or not the crystal survives to each temperature, and leave out anharmonicity, thermal expansion and the electrons' part.", "The k-points can move a metal's low modes far: in our tests a denser mesh raised one by half in one metal, and made a large imaginary one real in another.", "An instability that the Fermi surface causes between the calculated wavevectors could be missed, as could a weak one to a uniform strain.", "The Debye temperature is that of a Debye spectrum with the same mean frequency, and can lie far from the usual one, which rests on the sound waves.", "The dispersion's lines are in the reciprocal axes of the conventional cell, and run from Γ up to the wave that doubles the primitive cell. A point with * is interpolated, which is least sure for the lowest branches, and can make a real mode imaginary.", "The values leave out spin–orbit coupling."], "values": {"has_imaginary_modes": false, "highest_frequency_cm-1": 220, "optical_frequencies_at_gamma_cm-1": [94, 95, 106, 106, 127, 127, 130, 142, 150, 150, 156, 199, 199, 208, 208], "frequencies_at_zone_boundary_cm-1": {"M": [56, 67, 82, 88, 90, 96, 99, 110, 117, 134, 139, 145, 159, 163, 191, 195, 204, 220], "A": [66, 66, 66, 66, 81, 81, 118, 118, 140, 140, 140, 140, 156, 156, 205, 205, 205, 205], "L": [75, 75, 80, 80, 87, 87, 111, 111, 122, 122, 150, 150, 164, 164, 193, 193, 214, 214]}, "dispersion_cm-1": {"(ζ, 0, 0)": {"ζ = 0": [0, 0, 0, 94, 95, 106, 106, 127, 127, 130, 142, 150, 150, 156, 199, 199, 208, 208], "ζ = 1/8*": [26, 28, 46, 90, 92, 106, 110, 114, 123, 135, 138, 147, 151, 158, 198, 200, 208, 210], "ζ = 1/4": [49, 53, 76, 86, 95, 98, 109, 113, 114, 125, 142, 144, 151, 162, 195, 201, 205, 214], "ζ = 3/8*": [62, 68, 72, 83, 92, 101, 106, 112, 114, 130, 136, 144, 152, 167, 191, 200, 203, 218], "ζ = 1/2": [56, 67, 82, 88, 90, 96, 99, 110, 117, 134, 139, 145, 159, 163, 191, 195, 204, 220]}, "(ζ, ζ, 0)": {"ζ = 0": [0, 0, 0, 94, 95, 106, 106, 127, 127, 130, 142, 150, 150, 156, 199, 199, 208, 208], "ζ = 1/6*": [52, 58, 79, 86, 91, 99, 109, 114, 115, 123, 133, 147, 155, 162, 192, 203, 205, 214], "ζ = 1/4": [65, 66, 78, 85, 87, 95, 101, 105, 114, 126, 141, 150, 165, 168, 184, 197, 208, 215], "ζ = 1/3*": [70, 70, 82, 82, 82, 87, 99, 99, 112, 126, 150, 150, 173, 173, 186, 186, 210, 215], "ζ = 1/2": [56, 67, 82, 88, 90, 96, 99, 110, 117, 134, 139, 145, 159, 163, 191, 195, 204, 220]}, "(0, 0, ζ)": {"ζ = 0": [0, 0, 0, 94, 95, 106, 106, 127, 127, 130, 142, 150, 150, 156, 199, 199, 208, 208], "ζ = 1/8*": [17, 17, 26, 95, 96, 102, 102, 129, 129, 129, 144, 149, 149, 156, 200, 200, 208, 208], "ζ = 1/4*": [34, 34, 49, 93, 93, 93, 103, 127, 132, 132, 147, 147, 148, 157, 201, 201, 207, 207], "ζ = 3/8*": [51, 51, 68, 81, 81, 90, 110, 123, 136, 136, 144, 144, 152, 157, 203, 203, 206, 206], "ζ = 1/2": [66, 66, 66, 66, 81, 81, 118, 118, 140, 140, 140, 140, 156, 156, 205, 205, 205, 205]}}, "density_of_states": {"bin_width_cm-1": 20, "percent_of_modes": [0, 1, 3, 14, 16, 13, 12, 12, 7, 8, 14]}, "mean_frequency_cm-1": 131, "mean_frequency_by_element_cm-1": {"Hf": 108, "Cu": 142, "Sn": 144}, "debye_temperature_of_the_mean_frequency_K": 252, "widest_gap_cm-1": 8, "branch_groups": [{"branches": 14, "range_cm-1": [0, 174], "kinetic_energy_percent": {"Hf": 41, "Sn": 30, "Cu": 29}}, {"branches": 4, "range_cm-1": [182, 220], "kinetic_energy_percent": {"Cu": 49, "Sn": 45}}], "zero_point_energy_meV_per_atom": 24.4, "vibrational_free_energy_meV_per_atom": {"50 K": 24, "100 K": 19, "200 K": -5, "298 K": -40, "600 K": -191, "1000 K": -450}, "vibrational_entropy_J_per_K_mol_atoms": {"50 K": 4.8, "100 K": 14.7, "200 K": 29.3, "298 K": 38.7, "600 K": 55.8, "1000 K": 68.5}, "isochoric_heat_capacity_J_per_K_mol_atoms": {"50 K": 9.8, "100 K": 18.5, "200 K": 23.0, "298 K": 24.0, "600 K": 24.7, "1000 K": 24.9}, "isochoric_specific_heat_at_298_K_J_per_g_K": 0.2, "mean_on_site_force_constant_N_per_m": {"Hf": 136, "Cu": 85, "Sn": 162}, "rms_displacement_along_one_axis_at_298_K_Å": {"Hf": 0.072, "Cu": 0.098, "Sn": 0.073}, "rms_displacement_along_one_axis_at_0_K_Å": {"Hf": 0.031, "Cu": 0.047, "Sn": 0.034}, "rms_displacement_by_axis_at_298_K_Å": {"Hf": {"c": 0.069, "perpendicular to c": 0.074}, "Cu": {"c": 0.121, "perpendicular to c": 0.084}, "Sn": {"c": 0.08, "perpendicular to c": 0.07}}}, "structure": {"cell": {"a": 4.446, "c": 6.431}, "sites": [["Hf", "2a", 0, 0, 0], ["Cu", "2b", "1/3", "2/3", 0.184], ["Sn", "2b", "1/3", "2/3", 0.7555]], "relaxed_in": "r²SCAN", "starting_structure": "a calculated one from the Materials Project"}, "ground_state": {"method": "r²SCAN", "program": "dft", "energy_above_hull_meV_per_atom": 0, "magnetic_order": "none"}, "notes_on_the_results": {"notes": ["The zone's boundary is listed only where a wave doubles the cell. The softest mode there has 49% of its kinetic energy on Cu and 41% on Hf. Cu moves furthest."]}, "run_times": {"this_property": ["r²SCAN single point (6 atoms, 1,152 k-points): 22 s on 4 vCPUs (AMD EPYC).", "r²SCAN single point, 43 runs: from 25 s (6 atoms, 1,152 k-points) to 7.0 min (24 atoms, 288 k-points) on 16 vCPUs, summing to 79 min.", "phonopy, phonon spectrum and thermal properties from given force constants (6 atoms): 2 s on 4 vCPUs (AMD EPYC).", "phonopy, phonon density of states from given force constants (6 atoms): 1 s on 4 vCPUs (AMD EPYC).", "phonopy, phonon dispersion from given force constants (6 atoms): 2 s on 4 vCPUs (AMD EPYC).", "Together these used 21 vCPU-hours."]}}